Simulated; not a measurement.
{"formula": "CrFeRh6", "space_group": "P4/mmm", "property": "relaxed structure and formation energy", "method": {"name": "r²SCAN", "program": "dft", "known_error": "On magnetic metals in our tests, it missed measured formation enthalpies by 0.08 eV per atom and volumes by 2% on average. Its competing phases and elements may have used any of our builds. Put on one zero, their energies agreed within 0.13 meV per atom in nine of ten, but about one magnetic run in fifty ended in another state."}, "notes": ["A learned potential took the relaxation's first steps, and DFT finished it. No distortion of lower symmetry was looked for, except any that an order of spins or orbitals brings, so the crystal may be unstable against one.", "The hull is built from a list of measured and predicted phases of these elements, in the same method. Most of those were relaxed by a learned potential and then loosely by DFT, which in a few left the potential's cell as it was.", "In our tests the cohesive energies of 22 transition metals missed by 0.4 eV per atom on average, and a compound carries its elements' errors in proportion.", "The states at the Fermi level are averaged over about 0.1 eV.", "A label such as Rh1 counts that element's sites, in the structure's order.", "The formation energy is relative to antiferromagnetic bcc Cr, ferromagnetic bcc Fe and fcc Rh.", "Our list of phases has no other structure of this formula, so none was compared.", "r²SCAN puts the magnetic metals Cr, Fe and Co too low in energy beside many of their compounds, so one that has been made can seem unstable, most of all where that element is among its competing phases. In our tests, the formation energies of CoSb, Co₂P, Zr₂Co, HfCo₂, FeGe, FeSi and Cr₃Si lay about 0.1 to 0.2 eV per atom above measured ones, but those of Pt's alloys with Cr or Fe (CrPt₃, FePt, FePt₃ and Fe₃Pt) lay about as far below.", "r²SCAN can give a metal moments that are too large, or that the real one lacks, and can choose the wrong order."], "values": {"formation_energy_eV_per_atom": -0.127, "energy_above_hull_meV_per_atom": 11, "cohesive_energy_eV_per_atom": 5.23, "band_gap_eV": 0.0, "states_at_fermi_level_per_eV_per_atom": 0.81, "unenhanced_sommerfeld_coefficient_mJ_per_K2_per_mol_of_atoms": 1.91, "density_g_per_cm3": 11.14, "volume_Å3_per_atom": 13.51, "magnetic_order": "ferrimagnetic", "kind_of_order_is_decided_in_this_method": true, "net_moment_μB_per_formula_unit": 2.26, "dimensions_of_bonding": 3, "is_polar": false, "nearest_neighbours_Å": {"Cr–Rh": 2.67, "Fe–Rh": 2.67, "Rh–Rh": 2.67}, "neighbours": {"Cr": "12 Rh at 2.67 Å [cuboctahedron]", "Fe": "12 Rh (4 at 2.67 and 8 at 2.68 Å) [cuboctahedron]", "Rh1": "8 Rh at 2.67 Å and 4 Cr at 2.67 Å [cuboctahedron]", "Rh2": "4 Fe at 2.67 Å and 8 Rh at 2.68 Å [cuboctahedron]", "Rh3": "2 Cr at 2.67 Å, 8 Rh (6 at 2.67 and 2 at 2.68 Å) and 2 Fe at 2.68 Å [cuboctahedron]"}, "shortest_distances_of_other_pairs_Å": {"Cr–Cr": 3.78, "Fe–Fe": 3.78, "Cr–Fe": 3.79}, "lowest_mixture_of_other_formulas": [{"formula": "CrRh3", "space_group": "Pm-3m", "share_of_atoms": 0.5, "formation_energy_eV_per_atom": -0.155, "structure_is_from": "the Materials Project"}, {"formula": "FeRh7", "space_group": "Fm-3m", "share_of_atoms": 0.333, "formation_energy_eV_per_atom": -0.065, "structure_is_from": "Alexandria"}, {"formula": "FeRh", "space_group": "Pm-3m", "share_of_atoms": 0.167, "formation_energy_eV_per_atom": -0.235, "structure_is_from": "the Materials Project"}], "energy_above_that_mixture_meV_per_atom": 11}, "structure": {"cell": {"a": 3.777, "c": 7.577}, "sites": [["Cr", "1a", 0, 0, 0], ["Fe", "1b", 0, 0, 0.5], ["Rh", "1c", 0.5, 0.5, 0], ["Rh", "1d", 0.5, 0.5, 0.5], ["Rh", "4i", 0, 0.5, 0.2488]], "relaxed_in": "r²SCAN", "before_relaxation": {"source": "a calculated one from the Alexandria database", "space_group": "P4/mmm", "cell": {"a": 3.795, "c": 7.604}, "sites": [["Cr", "1a", 0, 0, 0], ["Fe", "1b", 0, 0, 0.5], ["Rh", "1c", 0.5, 0.5, 0], ["Rh", "1d", 0.5, 0.5, 0.5], ["Rh", "4i", 0, 0.5, 0.2468]]}}, "run_times": {"relaxation_and_ground_state": ["The learned potential PET-OMat, first guess at the structure, which DFT may not use (8 atoms): 10 s on 4 vCPUs (AMD EPYC).", "r²SCAN single point, 10 runs: from 9 s (8 atoms, 100 k-points, spin-polarised) to 25 s (8 atoms, 810 k-points, spin-polarised) on 4 vCPUs (AMD EPYC), summing to 2.9 min.", "r²SCAN single point, 6 runs (spin-polarised, light settings): from 12 s (16 atoms, 216 k-points) to 34 s (32 atoms, 128 k-points) on 16 vCPUs, summing to 1.8 min.", "r²SCAN relaxation, 2 runs (8 atoms, 384 k-points, spin-polarised, 5 steps): 10 to 12 s each on 16 vCPUs.", "r²SCAN single point with band energies (8 atoms, 810 k-points, bands at 175 k-points, spin-polarised): 14 s on 16 vCPUs (AMD EPYC).", "Together these used 51 vCPU-minutes."]}}